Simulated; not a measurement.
{"formula": "Ti2Pt3Zn", "space_group": "C2/m", "property": "magnetic ground state among collinear orders", "method": {"name": "r²SCAN", "program": "dft", "known_error": "On metals with no moment on V to Ni or in an f shell in our tests, it told rightly whether a magnet has a net moment or is an antiferromagnet in 4 of 7, gave moments to 7 of 18 that have no magnetic order, and made weak magnets' moments several times too large. Its competing phases and elements may have used any of our builds. Put on one zero, their energies agreed within 0.13 meV per atom in nine of ten, but about one magnetic run in fifty ended in another state."}, "notes": ["The moments are spins alone, and a site's is that within a sphere whose radius is about 0.4 of its atom's shortest bond.", "A label such as Ti2 counts that element's sites, in the structure's order.", "The values with spin–orbit coupling rest on a further run, with no atom moved and the spins started along c. All the others leave it out.", "r²SCAN can give a metal moments that are too large, or that the real one lacks, and can choose the wrong order."], "caution": "Some of these results are doubtful; see the notes after them.", "structure": {"cell": {"a": 8.557, "b": 3.954, "c": 10.999, "beta": 105.76}, "sites": [["Ti", "2a", 0, 0, 0], ["Ti", "2c", 0, 0, 0.5], ["Ti", "4i", 0.3349, 0, 0.331], ["Pt", "4i", 0.0039, 0, 0.2478], ["Pt", "4i", 0.3333, 0, 0.5831], ["Pt", "4i", 0.335, 0, 0.0813], ["Zn", "4i", 0.3311, 0, 0.8322]], "relaxed_in": "r²SCAN", "starting_structure": "a calculated one from the Alexandria database"}, "values": {"magnetic_order": "antiferromagnetic", "kind_of_order_is_decided_in_this_method": true, "net_moment_μB_per_formula_unit": 0.0, "site_moments_μB": {"Ti2": [0.75, -0.75], "Ti3": [0.34, -0.34]}, "with_spin_orbit": {"sizes_of_spin_moments_μB": {"Ti": {"from": 0.01, "to": 0.73}}}, "without_it_on_the_same_k_points": {"sizes_of_spin_moments_μB": {"Ti": {"from": 0.01, "to": 0.74}}}, "list_of_orders": [{"order": "the ground state's order (spins opposed in all of the Ti2–Ti3 pairs at 3.82 Å, none of the Ti2–Ti2 pairs at 3.96 Å and all of the Ti3–Ti3 pairs at 7.28 Å)", "energy_meV_per_magnetic_atom": -16.7}, {"order": "spins opposed in all of the Ti2–Ti3 pairs at 3.82 Å, none of the Ti2–Ti2 pairs at 3.96 Å and none of the Ti3–Ti3 pairs at 7.28 Å", "energy_meV_per_magnetic_atom": -13.5}, {"order": "parallel spins", "energy_meV_per_magnetic_atom": 0}]}, "ground_state": {"method": "r²SCAN", "program": "dft", "energy_above_hull_meV_per_atom": 26}, "notes_on_the_results": {"notes": ["By their coarse meshes of k-points, the list's energies can be several meV off.", "Spins are parallel out to 3.95 Å, and opposed in all of the Ti2–Ti2 pairs at 4.71 Å. That leaves out the Ti atoms with smaller moments. The spins form alternating (100) layers, 4.1 Å apart.", "This is the lowest state found from 13 collinear starts. The list's distances and energies, per magnetic atom, are from rougher runs with fewer k-points, on the structure relaxed from parallel spins. With the two compared states relaxed and with the full k-points, this state lies 14.0 meV per magnetic atom below parallel spins. The list leaves out further states, from +0.8 up. The atoms that count as magnetic here are 1/4 of the Ti."]}}